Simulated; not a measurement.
{"formula": "TlAg2VS4", "space_group": "I-42m", "property": "relaxed structure and formation energy", "method": {"name": "r²SCAN", "program": "our DFT code", "known_error": "On compounds other than oxides and halides in our tests, it missed measured formation enthalpies by 0.06 eV per atom and volumes by 1.6% on average. Its competing phases and elements may have used any of our builds. Put on one zero, their energies agreed within 0.13 meV per atom in nine of ten, but about one magnetic run in fifty ended in another state."}, "notes": ["A learned potential took the relaxation's first steps, and DFT finished it. No distortion of lower symmetry was looked for, except any that an order of spins or orbitals brings, so the crystal may be unstable against one.", "The values with spin–orbit coupling rest on a further run, with no atom moved. All the others leave it out. In our tests on six compounds, our DFT code and VASP differed by 0.01 eV per atom on average in the coupling's effect on the formation energy.", "The hull is built from a list of measured and predicted phases of these elements, in the same method. Most of those were relaxed by a learned potential and then loosely by DFT, which in a few left the potential's cell as it was.", "In our tests the cohesive energies of 22 transition metals missed by 0.4 eV per atom on average, and a compound carries its elements' errors in proportion.", "Without spin–orbit coupling, which lowers free atoms of Tl, Pb, Bi and Po, the cohesive energy is too high.", "The formation energy is relative to hcp Tl, fcc Ag, bcc V and orthorhombic S₈.", "Our list of phases has no other structure of this formula, so none was compared.", "r²SCAN puts Cu's and Ag's filled d levels too high, so such a compound's gap is typically 0.6 to 1.1 eV too narrow, and can close."], "caution": "Some of these results are doubtful; see the notes after them.", "structure": {"cell": {"a": 6.588, "c": 8.651}, "sites": [["Tl", "2a", 0, 0, 0], ["Ag", "4d", 0, 0.5, 0.25], ["V", "2b", 0, 0, 0.5], ["S", "8i", 0.1895, 0.1895, 0.3556]], "relaxed_in": "r²SCAN", "before_relaxation": {"source": "a calculated one from the Alexandria database", "space_group": "I-42m", "cell": {"a": 6.492, "c": 9.24}, "sites": [["Tl", "2a", 0, 0, 0], ["Ag", "4d", 0, 0.5, 0.25], ["V", "2b", 0, 0, 0.5], ["S", "8i", 0.1927, 0.1927, 0.3626]]}}, "values": {"formation_energy_eV_per_atom": -0.56, "energy_above_hull_meV_per_atom": 27, "cohesive_energy_eV_per_atom": 3.6, "band_gap_eV": 0.25, "gap_is_direct": true, "least_direct_gap_eV": 0.25, "density_g_per_cm3": 5.3, "volume_Å3_per_atom": 23.47, "magnetic_order": "none", "formation_energy_with_spin_orbit_eV_per_atom": -0.539, "band_gap_with_spin_orbit_eV": 0.25, "least_direct_gap_with_spin_orbit_eV": 0.25, "dimensions_of_bonding": 3, "is_polar": false, "nearest_neighbours_Å": {"V–S": 2.16, "Ag–S": 2.56, "Tl–S": 3.15}, "neighbours": {"Tl": "8 S (4 at 3.15 and 4 at 3.55 Å)", "Ag": "4 S at 2.56 Å [AgS₄, with angles of 97 and 138°]", "V": "4 S at 2.16 Å [VS₄ tetrahedron]", "S": "1 V at 2.16 Å, 2 Ag at 2.56 Å and 2 Tl at 3.15 and 3.55 Å"}, "shortest_distances_of_other_pairs_Å": {"Tl–Ag": 3.94, "Ag–V": 3.94}, "lowest_mixture_of_other_formulas": [{"formula": "Ag3VS4", "space_group": "Pmn2_1", "share_of_atoms": 0.5, "formation_energy_eV_per_atom": -0.497, "structure_is_from": "our own calculations"}, {"formula": "Tl2AgVS4", "space_group": "C2/c", "share_of_atoms": 0.5, "formation_energy_eV_per_atom": -0.678, "structure_is_by_analogy": true}], "energy_above_that_mixture_meV_per_atom": 27}, "notes_on_the_results": {"notes": ["With a gap as narrow as this crystal's, r²SCAN can put the wrong valley lowest, as it does in Ge.", "Through its 8 S, Tl shares edges with 8 Ag and 2 V, and corners with 8 Tl and 4 V. Through its 4 S, Ag shares edges with 4 Tl, and corners with 4 Ag (Ag–S–Ag 131°) and 4 V. Through its 4 S, V shares edges with 2 Tl, and corners with 4 Tl and 8 Ag.", "No lower state came from starting with parallel spins.", "The band gap is direct, at the zone-boundary point k = (0, 0, 1). Here k is in the reciprocal axes of the conventional cell.", "Spin–orbit coupling changes the gap by at most a third, and on average narrows the direct gaps by under a third of the least one, so the bands are taken not to be inverted by it."]}, "run_times": {"relaxation_and_ground_state": ["The learned potential PET-OMat, first guess at the structure, which DFT may not use (8 atoms): 7 s on 4 vCPUs (AMD EPYC).", "Our DFT code, r²SCAN single point, 5 runs (8 atoms): from 9 s (75 k-points, light settings) to 22 s (75 k-points, spin-polarised) on 4 vCPUs (Intel Xeon), summing to 75 s.", "Our DFT code, r²SCAN relaxation, 2 runs (8 atoms): 32 s (5×5×5 k-mesh, 6 steps) and 36 s (192 k-points, 5 steps) on 4 vCPUs (Intel Xeon).", "Our DFT code, r²SCAN single point with band energies, 2 runs (8 atoms, 5×5×5 k-mesh): 16 s (bands at 3 k-points) and 32 s (bands at 66 k-points) on 4 vCPUs (Intel Xeon).", "Our DFT code, r²SCAN+SOC single point with band energies (8 atoms, 75 k-points, bands at 7 k-points): 28 s on 4 vCPUs (Intel Xeon).", "Our DFT code, r²SCAN+SOC single point with band energies (8 atoms, 75 k-points, with a search for the band edges over many further k-points): 16 s on 16 vCPUs (Intel Xeon).", "Together these used 19 vCPU-minutes."]}}